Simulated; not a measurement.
{"material": "amorphous Sn₁₁Te₈₉", "nominal_atomic_percent": {"Sn": 11.0, "Te": 89.0}, "how_its_cells_were_made": "A learned potential (a NEP) cooled 6 melts of about 100 atoms (starting temperature 1200 K) at 0.7 K/ps, under 0.3 GPa, and another, PET-MAD, annealed them. VASP, in r²SCAN+rVV10 without spin, then relaxed each glass's atoms and volume at 0 K. The melts were cooled under a load, which was chosen to bring six trial glasses near their measured densities. So fast a quench leaves more disorder than a real glass has, and the composition may really crystallise or unmix.", "cell": "Number 2 of 6. One cell's values scatter about the glass's.", "atoms_in_the_cell": {"Sn": 11, "Te": 89}, "structure": {"method": "A learned potential's quench, last relaxed in r²SCAN+rVV10 by our DFT code.", "cubic_cell_side_angstrom": 15.277, "positions_angstrom": {"Sn": [[8.19, 1.35, 9.11], [11.59, 2.13, 12.72], [12.01, 4.61, 9.19], [1.8, 14.02, 4.89], [5.44, 4.26, 12.57], [11.25, 14.12, 7.15], [5.89, 14.91, 3.71], [2.18, 9.72, 3.17], [12.39, 8.01, 12.86], [14.73, 1.95, 6.42], [10.68, 2.86, 5.47]], "Te": [[7.86, 8.19, 7.96], [7.98, 13.23, 0.66], [3.9, 12.96, 9.98], [12.71, 13.41, 14.64], [15.19, 13.98, 2.47], [1.79, 5.48, 2.36], [10.6, 9.74, 0.4], [6.8, 5.38, 8.92], [10.37, 14.91, 13.3], [5.18, 1.66, 14.21], [4.07, 9.18, 12.98], [5.5, 13.25, 14.33], [1.56, 12.23, 13.99], [13.31, 11.84, 8.94], [1.88, 2.06, 4.57], [6.63, 10.31, 9.19], [13.17, 14.93, 5.07], [3.61, 0.18, 12.49], [11.27, 7.39, 6.26], [9.92, 5.18, 7.27], [3.63, 2.15, 6.76], [8.46, 5.42, 12.76], [1.49, 9.83, 11.95], [13.37, 9.26, 9.99], [4.45, 14.7, 6.42], [7.68, 2.48, 5.65], [4.28, 5.72, 3.87], [8.19, 1.07, 1.75], [2.21, 10.55, 9.35], [11.33, 11.28, 13.14], [7.36, 12.66, 11.67], [2.56, 7.09, 0.21], [10.64, 0.17, 2.82], [7.05, 13.95, 7.81], [5.23, 5.63, 0.03], [3.19, 7.38, 7.63], [14.93, 8.46, 0.15], [10.99, 6.64, 15.24], [7.04, 5.32, 5.35], [1.96, 11.09, 5.83], [8.7, 14.77, 5.61], [5.28, 6.77, 10.81], [0.48, 8.25, 8.52], [5.69, 2.8, 9.75], [14.81, 13.56, 12.66], [14.54, 3.79, 0.21], [13.79, 5.77, 7.16], [3.38, 2.88, 0.77], [4.84, 11.53, 5.42], [7.97, 10.44, 15.13], [10.56, 8.42, 9.13], [11.31, 3.51, 15.25], [2.18, 2.07, 10.97], [0.57, 4.02, 8.24], [11.64, 13.28, 10.78], [0.3, 7.7, 4.22], [9.74, 8.8, 11.9], [8.48, 3.28, 14.92], [13.4, 5.74, 11.36], [1.52, 14.35, 10.0], [12.49, 1.91, 8.49], [4.73, 8.61, 4.66], [2.49, 5.06, 6.17], [14.85, 11.1, 1.73], [8.11, 5.63, 2.81], [2.66, 6.02, 10.25], [10.64, 12.72, 2.04], [14.41, 9.65, 5.91], [13.7, 4.12, 4.59], [7.78, 0.14, 11.91], [5.25, 2.39, 2.77], [2.41, 4.32, 12.68], [4.32, 10.83, 15.22], [13.15, 7.1, 1.79], [12.93, 10.9, 3.8], [6.88, 7.53, 14.11], [14.12, 1.85, 11.52], [9.75, 3.38, 10.99], [10.78, 4.9, 3.37], [14.2, 2.15, 2.45], [6.4, 9.27, 2.39], [9.03, 12.11, 9.43], [10.84, 11.3, 6.25], [2.1, 14.31, 0.74], [8.94, 11.49, 4.27], [8.77, 8.56, 3.59], [3.87, 12.83, 2.86], [0.04, 14.49, 7.52], [14.99, 1.31, 14.13]]}}, "density": {"method": "The volume that VASP's r²SCAN+rVV10 gave after the learned potential's quench.", "known_error": "It was about 4% under the measured density in 32 chalcogenide glasses and films.", "g_per_cm3": 5.9}, "thermal_conductivity": {"method": "Calculated by the harmonic theory of Allen and Feldman, in r²SCAN+rVV10 without spin, by our plane-wave PAW DFT code. That relaxed the cell's atoms again at its volume, to 0.003 eV/Å, and found its force constants by perturbation theory, at 300 eV and Γ. They were interpolated to 4×4×4 wavevectors. The long-ranged forces of the Born charges are left out in this cell, where the filled and empty levels at that k-point, which may be a defect's, lie within 0.5 eV, and the levels there are smeared by 0.05 eV. A mode's diffusivity sums its couplings to the others by the heat flux, and we gave that sum's delta function a Gaussian's standard deviation of 0.26 meV, which is four spacings of the lower half of the modes. The modes have Bose–Einstein statistics, and the structure is frozen at every temperature. Anharmonicity, the long free paths of sound waves, any electrons' heat and a film's interfaces are left out.", "known_error": "It usually reads low, and it failed its check on changes. For about 35 chalcogenide glasses and films at room temperature, it gave a median of about 0.75 of the measured value, and 0.6 to 1.15 for eight in ten. Most bulk selenides read about 0.7, as did Ge₂Sb₂Te₅, the best-measured film, while one laboratory's films and two Te-rich glasses mostly read high. It followed the changes among bulk Ge–Ga–Se glasses, but among like tellurides it did worse than assuming none. Other temperatures are unchecked, and many such glasses soften or crystallise below 600 K.", "at_300_k_w_per_m_k": 0.154, "along_x_y_and_z_at_300_k_w_per_m_k": [0.151, 0.169, 0.144], "by_temperature_w_per_m_k": {"100 K": 0.145, "150 K": 0.151, "200 K": 0.153, "250 K": 0.154, "300 K": 0.154, "400 K": 0.155, "500 K": 0.155, "600 K": 0.155}}, "run_times": ["r²SCAN+rVV10 relaxation, perturbation theory and Allen–Feldman sums in our DFT code (100 atoms): 3,684 s on 16 vCPUs (AMD EPYC)."]}